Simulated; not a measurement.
{"formula": "SrB12H12", "space_group": "P31c", "property": "refractive index and optical absorption", "method": {"name": "r²SCAN by independent particles, moved to HSE06's gap, without excitons, local fields, phonons or spin–orbit coupling", "program": "dft", "known_error": "In our tests on 54 crystals with direct gaps over 1.2 eV, it missed the refractive index measured below the gap by 3% on average, while Abbe numbers were about a quarter too high, and absorption near the edge was often only half the measured."}, "notes": ["The onsets share the error of HSE06's gap. In our tests on 19 crystals other than halides to which it gave over 6 eV, HSE06 missed the measured gap, mostly an edge of absorption, by 0.65 eV on average, and was usually too narrow.", "The remaining notes are on the crystal's structure and ground state.", "The gap in r²SCAN is typically 20 to 30% too narrow, by our tests."], "structure": {"cell": {"a": 7.039, "c": 11.436}, "sites": [["Sr", "2b", "1/3", "2/3", -0.0002], ["B", "6c", 0.0724, 0.4723, 0.3441], ["B", "6c", 0.137, 0.7327, 0.4003], ["B", "6c", 0.1721, 0.5451, 0.4888], ["B", "6c", 0.2128, 0.7084, 0.2552], ["H", "6c", 0.0005, 0.7801, 0.9217], ["H", "6c", 0.0614, 0.4585, 0.573], ["H", "6c", 0.1119, 0.4466, 0.8207], ["H", "6c", 0.1266, 0.7392, 0.1727]], "relaxed_in": "r²SCAN", "starting_structure": "a calculated one from the Materials Project"}, "values": {"refractive_index_at_long_wavelengths": 1.8, "electronic_permittivity": 3.24, "refractive_index_at_589_nm": 1.83, "birefringence_at_long_wavelengths": 0.002, "birefringence_at_589_nm": 0.002, "abbe_number": 40, "onset_of_direct_absorption_at_1_per_μm_eV": 7.24, "onset_above_band_gap_eV": 0.13, "onset_of_direct_absorption_at_10_per_μm_eV": 7.29, "direct_absorption_at_589_nm_per_μm": 0, "efficiency_of_an_ideal_solar_cell_0.5_μm_thick_by_direct_absorption_percent": 0.0}, "ground_state": {"method": "r²SCAN", "program": "dft", "energy_above_hull_meV_per_atom": 0, "magnetic_order": "none"}, "notes_on_the_results": {"notes": ["Every transition is moved up by 0.74 eV, which makes the least direct gap 7.16 eV, as in HSE06. The band gap in HSE06 is 7.11 eV, and without phonons nothing is absorbed between the two.", "The transition across r²SCAN's least direct gap, at Γ, is weak: its Kane energy 2|p|²/m is 0.05 eV, as a mean over polarisations (0.07 across c and 0.00 along c). That is summed over the 2 transitions within about 0.03 eV of the lowest. The first transition at that point whose mean Kane energy is 1 eV or more lies 0.20 eV higher.", "The polarisations' onsets lie close together: their spread, from where one reaches 1 per μm to where all do, is 0.01 eV.", "Up to 14 eV, the mean ε₂, smoothed, has peaks of 8.1 at 7.9 eV and 4.8 at 10.2 eV."]}, "run_times": {"this_property": ["HSE06 single point with band energies (50 atoms, 12 k-points, bands at 4 k-points): 39 s on 16 vCPUs (AMD EPYC).", "r²SCAN single point with independent-particle optics, 2 runs (50 atoms, 48 k-points): 21 s (1 k-point for the optics, 97 empty bands) and 2.8 min (137 empty bands) on 16 vCPUs (AMD EPYC).", "Together these used 61 vCPU-minutes."]}}